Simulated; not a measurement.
{"film": "amorphous In–Zn oxide (In:Zn = 1:1)", "defect": "one H in an oxygen vacancy", "series": "Single H atoms in oxygen vacancies in amorphous In–Zn oxide (In:Zn = 1:1), from site to site", "method": "Plane-wave PAW DFT in our DFT code, at the one k-point (¼, ¼, ¼) and at the film's own fixed lattice. r²SCAN found the structures, with the middle of a smooth cutoff at 330 eV in the searches and then at 540 eV. HSE06, DD-PBE0 and HISS are single points at those structures, at 510 eV. DD-PBE0 has 1/ε∞ = 0.248 of exact exchange, by the film's calculated ε∞, and HISS is a double range-separated hybrid. An even number of electrons was relaxed without spin, and then tested for a lower magnetic state in r²SCAN, but in the hybrids only at saddles with a narrow gap. \"HSE06, relaxed\" is no single point, but has each structure converged again in HSE06. At each charge DFT relaxed starting structures about the site, and for a full shell that stayed there a learned potential proposed more. The lowest form at the site was taken, which needn't be the lowest in the cell. Where hops were searched, it then settled, step by step, into any lower minimum that it reaches with its electrons kept, either over less than 0.2 eV or, if that minimum is no hop away, by a way no higher than its lowest hop. Values are for the settled form unless they say otherwise. Only forms with the H on metal were searched, and a hydroxyl beside trapped electrons may lie lower. Further electrons count as the defect's if a metal within 4.2 Å of the H has a good share of them, so their trap may be a new bond beside it. Some starts at −1 moved metals or an O by 1 to 3 Å to make room for one, and how fast such a form arises is unknown. The learned potential followed up only the first round of those starts, and only where that gave a new or lower form. A formation energy has the Fermi level at the conduction edge, counts O from ½O₂ and H from ½H₂ at rest, and has Kumagai and Oba's correction for a charge's images. A level (q/q′) is the Fermi level at which those charges tie. Levels are counted from the same method's conduction edge in the perfect cell, with its atoms at rest, so a negative one is in the gap and a positive one in the band. That edge is at Γ, from a 2×2×2 mesh. Electrons that spread over more than a quarter of the atoms are the band's, and give no value. Atoms' shares and charges, lengths and harmonic wavenumbers are r²SCAN's. A free energy adds the ideal gas and three modes for each atom that comes or goes, and no other change in the film's vibrations or edges. To see whether the glass itself had relaxed, each full shell's form was undone, with any missing O put back in the best of up to 25 holes. A form one hop away wasn't, and may include such a gain. It's the end of one of the lowest few hops, and others may end lower. In, Ga and Zn count as bonded to O within 2.65, 2.35 and 2.5 Å, and to H within 2.45, 2.2 and 2.25. A bond to O is broken or made if it passes that by 0.15 Å on both sides. Coordinates are in Å from the O, the vacant site, the H or the middle of two H.", "film's_making": "The film is modelled by 7 cubic, periodic and stoichiometric cells of 162 atoms, with no surface and no hydrogen of their own. A learned potential cooled each from a melt, at 10 K/ps from 1,900 to 700 K, at no pressure. 5 more of this film's cells were dropped for beginning to crystallise. r²SCAN relaxed the cells to zero pressure, though a cube keeps a shear stress of about 1 GPa, and aged them: it put a vacancy (neutral, and +2) or a proton at each O, or a hydride beside each metal atom, relaxed, undid that and relaxed again, and kept any form that was over 0.04 eV lower with no O–O or metal–metal bond. A wider search can still find lower ones. A sputtered or ALD film isn't made so, and its structure may differ.", "known_errors": "At 34 sites r²SCAN's search was repeated with twice the effort and another seed. Of their 60 forms, 49 kept their energy within 0.05 eV. Seven came out lower, by up to 0.4 eV (about 30% of r²SCAN's gap), and four higher, by up to 0.75. Forms in five compositions were relaxed again in cells eight times as large, in r²SCAN at the lower cutoff and with no new search. Some bare vacancies then gave their electrons to the band, and fell by 0.4 to 1.5 eV (30% of r²SCAN's gap or more), so the small cell can hold forms that a film wouldn't. They were all three neutral ones whose filled level lay within 0.3 eV of the conduction edge, three of 13 from there to 0.7, and seven of nine at +1 within 0.6, but none of 13 deeper forms. With electrons kept at the defect, 39 levels moved by 0.05 eV (root mean square; 4% of that gap), and 81 formation energies by 0.06, but 20 others, in which more than five atoms move over 0.5 Å, by 0.18 (15%). At the same structures, 16 r²SCAN levels differed in VASP by 0.04 eV, and 40 formation energies by 0.07 (root mean squares; 3 and 5% of the gap). From each method's conduction edge, 29 levels lay on average 0.57 eV higher in r²SCAN than in the RPA with G₀W₀'s edge, and 0.40 higher in HSE06 (19 and 14% of G₀W₀'s gap). DD-PBE0's and HISS's differed from the RPA's by 2 and 5% of it (root mean squares), though their gaps are 17% wider. Those tests were made before starts that rearrange the film were added at −1. With about twice the starts, that form's energy then stayed within 0.05 eV at 11 of 16 sites, fell at two, by up to 0.7 eV (about half of r²SCAN's gap), and rose at three, by up to 0.5. In cells eight times as large, 20 forms with two electrons trapped beside one H were relaxed again too. Five of the nine whose filled level lay over r²SCAN's conduction edge or within 0.3 eV of it gave them to the band, but none of 11 deeper ones. With their electrons kept, their levels moved by 0.05 eV (root mean square; 3% of r²SCAN's gap). ", "lab_check": "We found no measured thermodynamic level or formation energy of this defect in an amorphous film, so those and their trends with composition are unchecked. In crystalline ZnO, r²SCAN makes H on an O site a shallow donor, as is observed. Five of hydrogen's harmonic wavenumbers in crystalline ZnO and In₂O₃ were 5.3% from measured ones in r²SCAN (root mean square, with the stretches' anharmonicity taken out), which just misses our bar of 5%. This defect's two were 8% low and 5% high. HSE06's gap of amorphous InGaZnO₄ is 21% under measured ones, and DD-PBE0's and HISS's are 8 to 9% over.", "cell": {"atoms": "In36 Zn36 O90", "side_Å": 12.77, "film's_density_g/cm³": 6.32}, "site": "cell 2, site 135 (In4), an O that was chosen at random, apart from its cell's others", "that_O_in_the_perfect_film": {"its_metals_(and_how_many_O_each_has)": "In at 2.10 Å (5 O), In at 2.14 Å (6 O), In at 2.17 Å (5 O), In at 2.18 Å (5 O)", "Bader_charge_e": -1.28, "electron's_potential_energy_over_the_mean_at_O_eV": -0.31, "atoms_within_3.5_Å_xyz": "O 0.00 0.00 0.00; In 2.00 0.57 0.30; In -0.36 -1.50 1.48; In -1.03 1.89 -0.26; In -0.40 -0.93 -1.93; O 1.98 -1.62 0.81; O -1.27 -2.31 -0.50; O -1.35 0.94 -2.19; O 0.97 2.60 -0.26; O -1.79 1.53 1.61; O 1.40 -1.90 -2.31; O 2.48 0.91 2.22; O 0.34 -0.78 3.37; O 3.06 0.86 -1.45"}, "cell's_gap_eV": {"r²SCAN": 0.89, "HSE06": 2.0, "DD-PBE0": 2.66, "HISS": 2.88, "HSE06, relaxed": 2.04}, "calculated_static_permittivity_in_the_correction": 14.6, "charges": [{"charge": "+1", "starting_structures": "28", "hydrogen_is": "H on metal", "hydrogen": [{"nearest_O_Å": 2.54, "its_metals": "In at 1.87 Å (4 O), In at 2.08 Å (5 O), In at 2.43 Å (5 O)", "Bader_charge_e": -0.49}], "from_the_chosen_site_Å": 0.36, "film's_change": {"furthest_move": "Zn by 0.61 Å", "move_over_0.5_Å": "1 Zn and 1 O", "bonds_broken": "2 Zn–O", "bonds_made": "2 In–O and 1 Zn–O"}, "atoms_within_3.5_Å_xyz": "H 0.00 0.00 0.00; In 1.73 0.52 0.47; In -0.54 -0.84 -1.83; In -1.30 2.05 -0.01; In -0.62 -1.63 1.76; O 1.59 -1.67 1.05; O -1.42 -2.11 -0.20; O 0.76 2.48 -0.14; O -1.63 0.94 -1.84; O -1.80 1.20 1.79; O 1.22 -1.90 -2.11; O 2.92 0.85 -1.21; Zn 1.43 2.21 -1.98; Zn 1.71 -2.83 -0.50; O 2.21 0.84 2.39; O 0.81 0.65 -3.25", "H's_wavenumbers_cm⁻¹": [1423, 886, 639], "formation_energy_eV": {"r²SCAN": 2.88, "HSE06": 2.86, "DD-PBE0": 3.16, "HISS": 3.53, "HSE06, relaxed": 2.9}, "of_which_the_images'_correction_in_r²SCAN_eV": 0.08, "a_lower_form_one_hop_away": {"hop": "from H on metal to a hydroxyl", "barrier_in_r²SCAN_eV": 1.02, "formation_energy_eV": {"r²SCAN": 2.84, "HSE06": 2.83, "DD-PBE0": 3.17, "HISS": 3.88, "HSE06, relaxed": 2.85}}, "to_add_for_a_free_energy_eV": {"for its H, against 0.05 bar of H₂": {"100 °C": 0.3}, "note": "Those two gases can't be in equilibrium together. In H₂, water sets a far lower potential for O, which wasn't calculated."}}, {"charge": "0", "starting_structures": "7, of which 4 gave electrons to the conduction band", "hydrogen_is": "H on metal", "hydrogen": [{"nearest_O_Å": 2.485, "its_metals": "In at 1.88 Å (4 O), In at 2.01 Å (4 O), In at 2.24 Å (4 O)", "Bader_charge_e": -0.48}], "trapped_electrons": {"of_the_highest_filled_level": "In with 4 O has 20% (and gains 0.47 e), Zn with 3 O has 17% (and gains 0.21 e)", "closest_of_those_metals": "In–Zn at 2.95 Å, against 3.29 in the perfect film"}, "from_the_chosen_site_Å": 0.53, "film's_change": {"furthest_move": "O by 2.90 Å", "move_over_0.5_Å": "4 O and 3 Zn", "bonds_broken": "2 In–O and 5 Zn–O", "bonds_made": "2 In–O and 3 Zn–O"}, "trapped_electrons'_Kohn–Sham_level_eV": {"r²SCAN": -0.13, "HSE06": -0.71, "DD-PBE0": -1.35, "HISS": -1.3, "HSE06, relaxed": -0.7}, "formation_energy_eV": {"r²SCAN": 5.47, "HSE06": 5.46, "DD-PBE0": 5.46, "HISS": 5.95, "HSE06, relaxed": 5.44}}, {"charge": "−1", "starting_structures": "104, of which 84 gave electrons to the conduction band and 3 trapped their charge elsewhere in the film", "hydrogen_is": "H on metal", "hydrogen": [{"nearest_O_Å": 2.485, "its_metals": "In at 1.94 Å (4 O), In at 2.09 Å (5 O), In at 2.13 Å (4 O)", "Bader_charge_e": -0.49}], "trapped_electrons": {"of_the_highest_filled_level": "In with 3 O has 21% (and gains 0.80 e), Zn with 3 O has 14% (and gains 0.31 e)", "closest_of_those_metals": "In–Zn at 2.64 Å, against 3.29 in the perfect film"}, "from_the_chosen_site_Å": 0.41, "film's_change": {"furthest_move": "O by 2.89 Å", "move_over_0.5_Å": "4 O, 3 Zn and 1 In", "bonds_broken": "2 In–O and 5 Zn–O", "bonds_made": "2 In–O and 3 Zn–O"}, "atoms_within_3.5_Å_xyz": "H 0.00 0.00 0.00; In 1.90 0.40 -0.05; In -0.37 -1.67 1.19; In -1.07 1.70 -0.70; O 1.70 -1.69 0.64; O -1.69 1.37 1.21; O 0.94 2.36 -0.71; O -1.19 -2.37 -0.77; O -1.17 0.56 -2.46; In 0.31 -1.02 -2.67; O 2.55 0.77 1.82; O 0.33 -0.95 3.12; Zn 1.82 -2.57 -1.16", "H's_wavenumbers_cm⁻¹": [1209, 1062, 615], "trapped_electrons'_Kohn–Sham_level_eV": {"r²SCAN": -0.29, "HSE06": -0.93, "DD-PBE0": -1.57, "HISS": -1.48, "HSE06, relaxed": -0.97}, "formation_energy_eV": {"r²SCAN": 5.53, "HSE06": 5.22, "DD-PBE0": 4.93, "HISS": 5.32, "HSE06, relaxed": 5.18}, "of_which_the_images'_correction_in_r²SCAN_eV": 0.09, "to_add_for_a_free_energy_eV": {"note": "Those two gases can't be in equilibrium together. In H₂, water sets a far lower potential for O, which wasn't calculated."}}], "level_(+1/−1)_from_the_conduction_edge_eV": {"r²SCAN": 1.33, "HSE06": 1.18, "DD-PBE0": 0.88, "HISS": 0.9, "HSE06, relaxed": 1.14}, "that_level_with_the_lower_forms_one_hop_away_eV": {"r²SCAN": 1.35, "HSE06": 1.19, "DD-PBE0": 0.88, "HISS": 0.72, "HSE06, relaxed": 1.16}, "stable_charge_at_the_conduction_edge,_before_any_hop": {"r²SCAN": "+1", "HSE06": "+1", "DD-PBE0": "+1", "HISS": "+1", "HSE06, relaxed": "+1"}, "those_methods_agree_on_it": true, "formation_energy_of_this_site's_vacancy_with_no_H,_before_any_settling_elsewhere,_by_charge_eV": {"+2": {"r²SCAN": 2.48, "HSE06": 2.63, "DD-PBE0": 3.24, "HISS": 3.68, "HSE06, relaxed": 2.72}, "0": {"r²SCAN": 3.44, "HSE06": 3.28, "DD-PBE0": 3.33, "HISS": 3.95, "HSE06, relaxed": 3.25}}, "energy_of_filling_it_from_H₂,_for_each_H,_with_electrons_at_the_conduction_edge_eV": {"from charge 0 to +1": {"r²SCAN": -0.56, "HSE06": -0.42, "DD-PBE0": -0.17, "HISS": -0.42, "HSE06, relaxed": -0.35}, "from charge +2 to +1": {"r²SCAN": 0.4, "HSE06": 0.22, "DD-PBE0": -0.08, "HISS": -0.15, "HSE06, relaxed": 0.18}}, "notes": ["At charge 0, in r²SCAN, the highest filled level lies over the conduction edge or within 0.6 eV of it, so in a larger cell the band may take its electrons.", "At charge 0, the program warns of unconfirmed_state in HSE06 and DD-PBE0.", "At charge −1, in r²SCAN, the highest filled level lies over the conduction edge or within 0.3 eV of it, so in a larger cell the band may take its electrons.", "At charge −1, the film doesn't go back once the defect is undone, but in r²SCAN stays 1.26 eV over where it began."], "note_on_the_runs": "A run of rough relaxations has up to four, with the time of all and the steps of the longest.", "run_times": ["rough r²SCAN relaxations of a search, in our DFT code, 14 runs (162 atoms): 50 to 333 s each on 8 vCPUs (AMD EPYC, Intel Xeon).", "relaxations with a learned potential, and not DFT (162 atoms): 5 s on one shared H100.", "rough r²SCAN relaxations of a search, in our DFT code, 45 runs (162 atoms): 90 to 1,629 s each on 4 vCPUs (AMD EPYC, AMD EPYC 9755, Intel Xeon).", "r²SCAN relaxation and single point, in our DFT code, 6 runs (162 atoms): 228 to 662 s each on 8 vCPUs (AMD EPYC, AMD EPYC 9755).", "single points in HSE06, DD-PBE0, HISS, with the search for lower states, in our DFT code, 2 runs (162 atoms): 48 to 70 s each on one H200.", "HSE06 relaxation and single point, in our DFT code, 2 runs (162 atoms): 28 to 29 s each on one H200.", "r²SCAN force constants by finite differences, in our DFT code, 3 runs (162 atoms): 191 to 263 s each on 8 vCPUs (AMD EPYC, AMD EPYC 9755).", "single points in HSE06, DD-PBE0, HISS, with the search for lower states, in our DFT code, 2 runs (162 atoms): 44 to 172 s each on one H100.", "HSE06 relaxation and single point, in our DFT code, 2 runs (162 atoms): 31 to 70 s each on one H100.", "the molecule O₂ in each method, in our DFT code (2 atoms): 44 s on one H200.", "the molecule H₂ in each method, in our DFT code (2 atoms): 56 s on one H200.", "single points in r²SCAN, HSE06, DD-PBE0, HISS, with the search for lower states, in our DFT code (162 atoms): 122 s on one H200.", "single points in HSE06, with the search for lower states, in our DFT code (162 atoms): 38 s on one H200."]}